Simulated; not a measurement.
{"formula": "Mg5In4Ga", "space_group": "P4/mmm", "property": "Bader charges", "method": {"name": "r²SCAN, with Bader's analysis of the density", "program": "our DFT code", "known_error": "In our tests on over 100 crystals, our DFT code's and VASP's mean charges of an element differed by 0.01 e in the median, and by about 0.3 e at most, in perchlorates, where our DFT code's match a calculation with all the electrons."}, "notes": ["Sites are numbered by element in the order of the structure's list, and are given only where an element's atoms differ by 0.05 e or more.", "A Bader charge is not an oxidation state: in a salt it's usually smaller, and in an alloy it also counts how the atoms share the space.", "Our own script averages the atoms' charges, and gives any maximum of the density on a bond between two like atoms of a non-metal or metalloid to those atoms.", "Electrons between the atoms, as in an electride, count as an atom's unless the density has a maximum there."], "caution": "The crystal's structure or ground state is in some doubt; see the notes after the results.", "values": {"mean_charges_e": {"Mg": 1.45, "In": -1.38, "Ga": -1.72}, "charges_of_unlike_sites_e": {"Mg1": 1.43, "Mg2": 1.42, "Mg3": 1.48, "In1": -1.42, "In2": -1.33}, "mean_basin_volumes_Å3": {"Mg": 7.9, "In": 36.5, "Ga": 33.2}}, "structure": {"cell": {"a": 3.199, "c": 21.371}, "sites": [["Mg", "1a", 0, 0, 0], ["Mg", "2g", 0, 0, 0.2055], ["Mg", "2g", 0, 0, 0.4134], ["In", "2h", 0.5, 0.5, 0.1028], ["In", "2h", 0.5, 0.5, 0.3086], ["Ga", "1d", 0.5, 0.5, 0.5]], "relaxed_in": "r²SCAN", "starting_structure": "a calculated one from the Alexandria database"}, "ground_state": {"method": "r²SCAN", "program": "our DFT code", "energy_above_hull_meV_per_atom": 10, "magnetic_order": "none"}, "notes_on_the_results": {"notes": ["The remaining notes are on the crystal's structure and ground state.", "The crystal's relaxation moved far from the starting structure."]}, "run_times": {"this_property": ["Our DFT code, r²SCAN single point with Bader charges (10 atoms, 484 k-points): 26 s on 4 vCPUs (AMD EPYC)."]}}